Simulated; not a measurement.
{"formula": "TaW2Mo", "space_group": "Pmmm", "property": "electric field gradients and quadrupole couplings", "method": {"name": "r²SCAN", "program": "dft", "known_error": "In our tests on 74 crystals, 83 quadrupole couplings of various elements lay typically 10% from the measured ones, and within 25% four times in five, though small ones can be far off."}, "notes": ["The gradients are for atoms at rest. Vzz is the tensor's principal value of largest size. A coupling is the size of eQVzz/h, for the isotope's tabulated quadrupole moment Q (Stone, IAEA, INDC(NDS)-0833, 2021). A site's number counts its element's sites in the structure's order.", "Spin–orbit coupling is left out, which can move the gradients at and beside Ta and W. In our tests it moved some heavy elements' by next to nothing, and Bi's in Bi₂Se₃ by over half.", "We haven't compared a gradient at W1 and W2 with measurement, so the known error doesn't cover it."], "caution": "Some of these results are doubtful; see the notes after them.", "structure": {"cell": {"a": 3.192, "b": 4.497, "c": 4.529}, "sites": [["Ta", "1a", 0, 0, 0], ["W", "1d", 0.5, 0, 0.5], ["W", "1g", 0, 0.5, 0.5], ["Mo", "1f", 0.5, 0.5, 0]], "relaxed_in": "r²SCAN", "starting_structure": "a calculated one from the Alexandria database"}, "values": {"sites": {"Ta": {"Vzz_1e21_V_per_m2": 5.42, "asymmetry": 0.08, "isotope": "181Ta", "quadrupole_coupling_size_MHz": 416, "highest_NQR_line_MHz": 89.0}, "W1": {"Vzz_1e21_V_per_m2": 5.26, "asymmetry": 0.61}, "W2": {"Vzz_1e21_V_per_m2": -6.01, "asymmetry": 0.29}, "Mo": {"Vzz_1e21_V_per_m2": -1.86, "asymmetry": 0.92, "Vzz_axis": "along c", "isotope": "95Mo", "quadrupole_coupling_size_MHz": 0.991, "highest_NQR_line_MHz": 0.266}}}, "ground_state": {"method": "r²SCAN", "program": "dft", "energy_above_hull_meV_per_atom": 13, "magnetic_order": "none"}, "notes_on_the_results": {"notes": ["By Löwdin's projections, Mo's d orbitals hold 5.35 electrons, and dxy + dx²−y² − (dxz + dyz)/2 − dz² is +0.10, with z along the axis of Vzz. These counts move charge from anions to cations, so they compare only between sites with like neighbours, and to about 0.03 electron. A positive imbalance makes Vzz more positive, but uneven p orbitals, which aren't counted, often outweigh it.", "At Ta, W1 and W2, a coarser mesh of k-points may change the gradient by up to a quarter, or by 0.04 × 10²¹ V/m² where it is small.", "Where the asymmetry is near 1, Vzz's sign and axis say little.", "The remaining notes are on the crystal's structure and ground state.", "Another structure of this formula, one from Alexandria in space group Immm, lies 7 meV per atom below the crystal."]}, "run_times": {"this_property": ["r²SCAN single point with electric field gradients, 2 runs (4 atoms): 11 s (6,084 k-points) and 16 s (15,300 k-points) on 16 vCPUs.", "r²SCAN single point (4 atoms, 3,300 k-points): 33 s on 4 vCPUs (Intel Xeon).", "Together these used 9.4 vCPU-minutes."]}}